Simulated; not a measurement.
{"formula": "LiPuBr5", "space_group": "C2/c", "property": "electric field gradients and quadrupole couplings", "method": {"name": "r²SCAN+U (U = 1 eV on Pu)", "program": "dft", "known_error": "In our tests on 74 crystals, none a known magnet or with a U, 83 quadrupole couplings lay typically 10% from the measured ones, but small ones can be far off, and in four salts with nearly degenerate d orbitals Fe's Mössbauer splittings were mostly 1.6 to 3 times too large."}, "notes": ["The gradients are for atoms at rest. Vzz is the tensor's principal value of largest size. A coupling is the size of eQVzz/h, for the isotope's tabulated quadrupole moment Q (Stone, IAEA, INDC(NDS)-0833, 2021). A site's number counts its element's sites in the structure's order.", "Spin–orbit coupling is left out, which can move the gradients at and beside Pu. In our tests it moved some heavy elements' by next to nothing, and Bi's in Bi₂Se₃ by over half.", "The gradients are those of the magnetic state, whose order, uneven filling of the orbitals or slight distortion can give a site a gradient or an asymmetry that the structure's symmetry forbids. Where it makes a site's atoms differ, the largest is given. An NQR line leaves out the hyperfine field of that order, which would split it.", "The remaining notes are on the crystal's structure and ground state.", "r²SCAN+U can choose the wrong magnetic order, or give one to a crystal that really has none."], "caution": "Some of these results are doubtful; see the notes after them.", "structure": {"cell": {"a": 10.891, "b": 10.001, "c": 10.493, "beta": 117.75}, "sites": [["Li", "4e", 0, 0.1289, 0.25], ["Pu", "4c", 0.25, 0.25, 0], ["Br", "4e", 0, 0.68, 0.25], ["Br", "8f", 0.114, 0.3015, 0.1572], ["Br", "8f", 0.17, 0.0119, 0.4767]], "relaxed_in": "r²SCAN+U (U = 1 eV on Pu)", "starting_structure": "a calculated one from the Alexandria database"}, "values": {"sites": {"Li": {"Vzz_1e21_V_per_m2": -0.029, "asymmetry": 0.44, "isotope": "7Li", "quadrupole_coupling_size_MHz": 0.028, "highest_NQR_line_MHz": 0.014}, "Pu": {"Vzz_1e21_V_per_m2": null}, "Br1": {"Vzz_1e21_V_per_m2": 18.4, "asymmetry": 0.28, "Vzz_axis": "at 15° to its shortest bond (to Pu)", "isotope": "79Br", "quadrupole_coupling_size_MHz": 137, "highest_NQR_line_MHz": 69.4}, "Br2": {"Vzz_1e21_V_per_m2": 14.3, "asymmetry": 0.3, "Vzz_axis": "towards a neighbouring Pu", "isotope": "79Br", "quadrupole_coupling_size_MHz": 107, "highest_NQR_line_MHz": 54.3}, "Br3": {"Vzz_1e21_V_per_m2": 14.1, "asymmetry": 0.45, "Vzz_axis": "towards a neighbouring Pu", "isotope": "79Br", "quadrupole_coupling_size_MHz": 105, "highest_NQR_line_MHz": 54.4}}}, "ground_state": {"method": "r²SCAN+U", "program": "dft", "energy_above_hull_meV_per_atom": 55, "magnetic_order": "ferromagnetic", "kind_of_order_is_decided_in_this_method": false}, "notes_on_the_results": {"notes": ["In 10²¹ V/m², Vzz comes out as +27.5 (asymmetry 0.87) at Pu. That isn't given as a value, since the f shell may be partly filled, and this calculation can't be relied on for which of its orbitals are filled.", "By Löwdin's projections, Br1's p orbital along the axis of Vzz holds 1.65 electrons, and the two across it 1.80 each on average; Br2's p orbital along the axis of Vzz holds 1.69 electrons, and the two across it 1.83 each on average; Br3's p orbital along the axis of Vzz holds 1.69 electrons, and the two across it 1.83 each on average. These counts move charge from anions to cations, so they compare only between sites with like neighbours, and to about 0.03 electron. In our tests an imbalance of under 0.2 electron followed the gradient poorly.", "Where the asymmetry is near 1, Vzz's sign and axis say little.", "The remaining notes are on the crystal's structure and ground state.", "The ground state's moments on plutonium are the spins alone, without the orbital moments that spin–orbit coupling brings. The real moments on plutonium, and their order, may be quite different, or they may vanish.", "The magnetic order is undecided, since the lowest states are too close to rank with confidence.", "The gap depends on the order: in r²SCAN+U and on the same k-points, another state, with opposed spins and no net moment, has a gap that is 0.10 eV wider.", "The electrons with a U may settle in several states, and this is the lowest that a search found in this cell."]}, "run_times": {"this_property": ["r²SCAN+U single point with electric field gradients (14 atoms, 96 k-points, spin-polarised): 56 s on 16 vCPUs (Intel Xeon).", "r²SCAN+U single point (14 atoms, 96 k-points, spin-polarised): 56 s on 16 vCPUs (Intel Xeon).", "Together these used 30 vCPU-minutes."]}}